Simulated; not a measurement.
{"property": "binding of a point defect to a dislocation", "host": "Ge", "host_structure": "diamond-cubic", "dislocation": "perfect screw dislocation", "burgers_vector": "1/2⟨110⟩, 4.02 Å long", "line": "⟨110⟩", "form": "glide set, reconstructed with a double period, which in r²SCAN lies 0.06 eV/Å above the lowest form found", "defect": "Ga in place of Ge", "series": ["Substitutes for Ge, and its vacancy, at the perfect screw dislocation (glide set) in Ge, by defect", "Ga in place of Ge at the dislocations of Ge, by dislocation", "Substitutional Ga at the perfect screw dislocation (glide set) in diamond-cubic elements, by host"], "definition": "The defect's energy in the perfect crystal less that at its best place found at the core, each over the same cell without it, so that a positive value means attraction. The defect is defined by the atoms added and removed, and may take any shape. The main value has the Fermi level 48% of the way up each method's own gap, which is about as near to the middle as the clean cores stay neutral in HSE06, and on each side the charge that HSE06 makes stable there, among those found. The cores' own bands keep their filling.", "cell": "A periodic cell of 576 atoms, 16.1 Å long along the line, has two straight dislocations of opposite sign. Each lies 20 Å from the nearest other, and the cell was strained to cancel its mean stress, except along the line. They were begun undissociated, and the cell is too small for widely split partials. One dislocation takes the defect.", "method": "Plane-wave PAW DFT in our DFT code, at 0 K, with no vibrations or spin–orbit coupling. Every run has a cutoff of 330 eV (the middle of its fade, and below the program's default for many elements), with our DFT code's larger frozen core for Ge, and Gaussian smearing of 0.01 eV. r²SCAN relaxed the structures, at its own lattice. The values in HSE06 and a dielectric-dependent r²SCAN hybrid (5.6% exact exchange, which is 1/ε∞ in r²SCAN) are single points on those. Each supercell's energy follows our DFT code's search for lower electronic states, magnetic ones included. The reference is a perfect supercell of 576 atoms with the same length along the line. Forces are under 0.02 eV/Å, at the k-point (¼, ¼, ¼). Charged cells have Kumagai and Oba's correction, with r²SCAN's static permittivity (a mean of 17.7), and the two cells are aligned by the potential at the atoms farthest from the cores. A charge counts only where our own test finds its carriers bound to the defect, and not spread through the cell or along a core. A carrier that only a hybrid's own relaxation would trap is missed.", "search": "At the core the learned potential PET-MAD made 63 relaxations, from unlike sites and from random leaps. At each charge of the main search another learned potential relaxed 42 starts. DFT relaxed 15 structures: the lowest of those and some sites picked for their strain or bonding, and at other charges its own lowest and some with a bond opened. The perfect crystal was searched likewise, with 3 in DFT.", "known_errors": "This kind of calculation missed its small check against measurements. In Si, r²SCAN binds neutral O 44% and neutral B 90% more strongly than measured, and neutral Au 53% more weakly, though measurements average over sites. A weaker check of sites, mostly against images of nitride alloys, passed with 9 of 10: in eight cases in GaN, AlN and diamond (four from one experiment) r²SCAN puts the solute on the observed side of the core, as its size alone would, and in GaN it picks the dislocation that gathers more Al, but not the one that gathers more Mg. Binding energies in other hosts, and the charge levels, are unchecked. In 15 repeats, a cell with 1.8 times the atoms changed r²SCAN's binding by 0.025 eV (3%) on average, and by up to 0.08 eV (20%) for a charged dopant in GaAs. In 5, a longer line changed it by 0.016 eV (1%) on average. In 29 random cases, two searches from different seeds, one twice as wide and neither with exchanges of atoms, gave main values within 0.05 eV in 25. For a vacancy and an interstitial in SiC they differed by 0.6 and 0.7 eV (19 and 66%). In 6 cases the energy at some charge differed by over 0.1 eV, so the other charges and the levels are less sure. On 67 bindings in 14 semiconductors, r²SCAN in VASP differed by 0.024 eV (2%) on average, and at most by 0.18 eV (43%), for Cu in InP. That leaves out five in which VASP ended in another spin state, and those in which it gave no value. In 58 tests of r²SCAN, PBEsol and RPBE on small cells, these settings gave forces within 0.5% of those at 600 eV with the default cores.", "doubts": ["Some of these results are doubtful; see the notes after them."], "charge": {"at_the_core": -1, "in_the_perfect_crystal": -1}, "binding_energy_eV": {"r²SCAN": 0.15, "HSE06": 0.16, "dielectric-dependent r²SCAN hybrid": 0.15}, "agreement": "All find attraction. They span 0.01 eV, or 7% of their mean size.", "by_charge": {"+1": {"r²SCAN at the core": "leaves holes in a band", "r²SCAN in the perfect crystal": "leaves holes in a band"}, "0": {"r²SCAN at the core": "leaves holes in a band", "r²SCAN in the perfect crystal": "leaves holes in a band"}, "−1": {"r²SCAN at the core": "4 Ge at 2.44–2.49 Å, 0.0 μB", "r²SCAN in the perfect crystal": "4 Ge at 2.43 Å, 0.0 μB", "binding_eV": {"r²SCAN": 0.15, "HSE06": 0.16}}}, "charge_levels": {"about": "Transitions between the charges that count, in eV above the perfect crystal's valence edge, so with no shallow, hydrogen-like ones. HSE06 has only the charges that r²SCAN makes stable in or near its gap, at the core or in the crystal. The core's are given only within the window in which the clean core stays neutral, as judged by the clean array's bands and by opening a bond to trap two carriers.", "r²SCAN": {"crystal's_gap": 0.34, "in_the_perfect_crystal": "none found", "window": [0.05, 0.15], "at_the_core": "none found", "binding_eV_with_the_Fermi_level_at_the_window's_ends": [0.15, 0.15]}, "HSE06": {"crystal's_gap": 0.77, "in_the_perfect_crystal": "none found", "window": [0.17, 0.42], "at_the_core": "none found", "binding_eV_with_the_Fermi_level_at_the_window's_ends": [0.16, 0.16]}}, "by_place": {"about": "r²SCAN's binding at each unlike place that it relaxed, with the charge −1 there and in the perfect crystal.", "columns": ["x from the core's middle (Å)", "y", "the clean site's volume (% over the crystal's)", "nearest atoms", "binding (eV)"], "rows": [[-1.9, 3.7, 1.6, "4 Ge at 2.44–2.49 Å", 0.15], [0.8, -0.6, 5.5, "4 Ge at 2.41–2.61 Å", 0.12], [2.8, 2.8, 2.8, "4 Ge at 2.38–2.57 Å", 0.1], [0.7, -2.9, 5.5, "4 Ge at 2.44–2.50 Å", 0.09], [-9.8, -10.3, 0.3, "4 Ge at 2.43–2.44 Å", 0.01, "between the dislocations"], [-4.3, 0.5, -3.3, "4 Ge at 2.38–2.47 Å", -0.07]]}, "structures_in_r²SCAN": {"about": "Of the main states. Atoms are given in Å from the guest, with z along the line, and at the core y normal to {111}. The crystal's nearest neighbours are 2.46 Å apart. A Löwdin charge depends on its basis, and suits only a comparison of the two places.", "clean_core": {"period_ang": 8.03, "in_8.03_ang_of_line": {"rings_of_3_4_5_or_7_atoms": {"5": 4, "7": 8}, "atoms_without_their_four_usual_neighbours": {}}, "shortest_and_longest_bonds_ang": {"Ge–Ge": [2.4, 2.64]}, "least_and_greatest_bond_angle_deg": [92, 126]}, "at_the_core": {"ang_from_the_core's_middle": 4.1, "clean_site's_Voronoi_volume_percent_over_the_crystal's": 1.6, "clean_site's_neighbours": {"Ge": 4}, "electron's_potential_energy_at_the_clean_site_over_the_far_atoms'_eV": -0.08, "nearest_atoms": "4 Ge at 2.44–2.49 Å", "ang_off_its_site": 0.01, "host_atoms_that_moved_over_0.3_bonds": 0, "Lowdin_charge_e": -0.09, "moment_added_to_the_cell_muB": 0.0, "charge_correction_eV": 0.04, "atoms": ["Ga 0.00 0.00 0.00", "Ge -2.31 -0.73 0.28", "Ge 1.11 -0.83 2.02", "Ge 0.00 2.46 -0.10", "Ge 1.17 -0.63 -2.10", "Ge 3.43 -0.04 1.37", "Ge -3.51 0.07 -1.73", "Ge -2.23 -3.17 0.56", "Ge -0.05 0.18 3.97", "Ge 1.06 -3.04 -2.42", "Ge 2.29 3.30 -0.47", "Ge -0.03 0.19 -4.04", "Ge -1.20 3.37 1.89", "Ge -1.19 3.36 -2.04", "Ge -3.52 0.07 2.26", "Ge -1.07 -3.98 -1.46", "Ge 3.49 -0.03 -2.70"]}, "in_the_perfect_crystal": {"nearest_atoms": "4 Ge at 2.43 Å", "ang_off_its_site": 0.0, "host_atoms_that_moved_over_0.3_bonds": 0, "Lowdin_charge_e": -0.12, "moment_added_to_the_cell_muB": 0.0, "charge_correction_eV": 0.04, "atoms": ["Ga 0.00 0.00 0.00", "Ge 1.15 -0.81 1.98", "Ge 1.15 -0.81 -1.98", "Ge 0.00 2.43 0.00", "Ge -2.29 -0.81 0.00", "Ge 0.02 -0.01 4.01", "Ge 0.02 -0.01 -4.01", "Ge 1.17 -3.26 2.02", "Ge 3.46 -0.01 2.02", "Ge -1.15 3.29 1.99", "Ge -3.48 -0.01 1.99", "Ge -2.33 -3.26 0.00", "Ge 1.17 -3.26 -2.02", "Ge 2.30 3.29 0.00", "Ge 3.46 -0.01 -2.02", "Ge -3.48 -0.01 -1.99", "Ge -1.15 3.29 -1.99"]}}, "notes_on_the_results": {"doubts": ["In r²SCAN the clean cell would itself take up charge at that Fermi level, so the neutral line isn't the true reference there.", "Our DFT code warned of gap_may_close in HSE06 and the dielectric-dependent r²SCAN hybrid."]}, "run_times": ["r²SCAN relaxation of the host alone in the dipole's cell, with a search for lower electronic states, in our DFT code (576 atoms): 391 s on 32 vCPUs (AMD EPYC).", "a search of a defect's sites and shapes, with the learned potential PET-MAD, 2 runs (576 atoms): 139 to 150 s each on 16 vCPUs (AMD EPYC, Intel Xeon).", "r²SCAN relaxation of the defect in the dipole's cell, with a search for lower electronic states, in our DFT code, 15 runs (576 atoms): 28 to 56 s each on one H100.", "relaxations with a learned potential, and not DFT, 6 runs (576 atoms): 4 to 7 s each on one shared H100.", "HSE06 single point of the defect in the dipole's cell, with a search for lower electronic states, in our DFT code (576 atoms): 52 s on one H100.", "HSE06 single point of the host alone in the dipole's cell, with a search for lower electronic states, in our DFT code (576 atoms): 47 s on one H200.", "r²SCAN relaxation of carriers that the clean core traps, in the dipole's cell, with a search for lower electronic states, in our DFT code, 2 runs (576 atoms): 489 to 642 s each on 32 vCPUs (AMD EPYC).", "dielectric-dependent r²SCAN hybrid single point of the defect in the dipole's cell, with a search for lower electronic states, in our DFT code (576 atoms): 73 s on one H100.", "dielectric-dependent r²SCAN hybrid single point of the host alone in the dipole's cell, with a search for lower electronic states, in our DFT code (576 atoms): 63 s on one H100.", "r²SCAN relaxation of the host alone in the perfect supercell, with a search for lower electronic states, in our DFT code (576 atoms): 359 s on 32 vCPUs (AMD EPYC).", "r²SCAN relaxation of the defect in the perfect supercell, with a search for lower electronic states, in our DFT code, 3 runs (576 atoms): 361 to 497 s each on 32 vCPUs (AMD EPYC).", "HSE06 single point of the defect in the perfect supercell, with a search for lower electronic states, in our DFT code (576 atoms): 49 s on one H200.", "HSE06 single point of the host alone in the perfect supercell, with a search for lower electronic states, in our DFT code (576 atoms): 46 s on one H200.", "dielectric-dependent r²SCAN hybrid single point of the defect in the perfect supercell, with a search for lower electronic states, in our DFT code (576 atoms): 63 s on one H200.", "dielectric-dependent r²SCAN hybrid single point of the host alone in the perfect supercell, with a search for lower electronic states, in our DFT code (576 atoms): 62 s on one H200."]}